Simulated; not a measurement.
{"formula": "Ba2SeS", "space_group": "R-3m", "property": "phonon spectrum", "method": {"name": "harmonic phonons by finite displacements in r²SCAN+rVV10", "program": "The DFT code for the forces and phonopy 4.13 for the interpolation, with our own scripts for the force constants and sums", "known_error": "In our tests of r²SCAN on insulators without moments, the highest optical frequency at Γ, without any longitudinal shift, was typically 1.3% from the measured one (91 crystals) and the entropy at 298 K 1.2% (62), with nine in ten within about 6 and 4%, but one soft polar mode was 30% too low."}, "notes": ["The force constants are from frozen waves at 8 distinct wavevectors, on a superlattice that is at least 18 Å across.", "The LO–TO splitting is from Born charges and ε∞ found by perturbation theory with r²SCAN.", "The optical frequencies at Γ are without the shift of the longitudinal modes.", "The sums over the modes are given whether or not the crystal survives to each temperature, and leave out anharmonicity and thermal expansion.", "An instability between the calculated wavevectors could be missed, as could a weak one to a uniform strain.", "The Debye temperature is that of a Debye spectrum with the same mean frequency, and can lie far from the usual one, which rests on the sound waves.", "The dispersion's lines are in the reciprocal axes of the conventional cell, and run from Γ up to the wave that doubles the primitive cell. A point with * is interpolated, which is least sure for the lowest branches, and can make a real mode imaginary. At ζ = 0 the longitudinal modes have their shift for that direction.", "Wavevectors q are in the reciprocal axes of the conventional cell.", "The remaining notes are on the crystal's structure and ground state.", "The gap in r²SCAN+rVV10 is typically 20 to 30% too narrow, by our tests."], "structure": {"cell": {"a": 4.595, "c": 22.526}, "sites": [["Ba", "6c", 0, 0, 0.2473], ["Se", "3a", 0, 0, 0], ["S", "3b", 0, 0, 0.5]], "relaxed_in": "r²SCAN+rVV10", "starting_structure": "a calculated one from the Alexandria database"}, "values": {"has_imaginary_modes": false, "highest_frequency_cm-1": 238, "optical_frequencies_at_gamma_cm-1": [76, 76, 112, 112, 121, 132, 158, 158, 194], "highest_longitudinal_frequency_at_gamma_cm-1": 238, "frequencies_at_zone_boundary_cm-1": {"q = (0, 0, 3/2)": [51, 51, 56, 56, 76, 86, 113, 113, 159, 159, 172, 238], "q = (0, 1/2, 1)": [58, 58, 76, 76, 96, 115, 119, 127, 132, 161, 166, 201], "q = (1/2, 0, 1/2)": [64, 73, 78, 85, 98, 108, 115, 124, 136, 161, 166, 202]}, "dispersion_cm-1": {"(ζ, 0, 0)": {"ζ = 0": [0, 0, 0, 76, 76, 112, 121, 127, 132, 158, 194, 226], "ζ = 3/8*": [59, 69, 73, 88, 92, 104, 115, 122, 137, 161, 171, 208], "ζ = 3/4": [42, 42, 66, 75, 96, 111, 114, 125, 129, 160, 191, 198], "ζ = 9/8*": [36, 49, 61, 66, 71, 105, 113, 117, 143, 158, 186, 225], "ζ = 3/2": [58, 58, 76, 76, 96, 115, 119, 127, 132, 161, 166, 201]}, "(ζ, ζ, 0)": {"ζ = 0": [0, 0, 0, 76, 76, 112, 121, 127, 132, 158, 194, 226], "ζ = 1/6*": [46, 61, 76, 81, 87, 105, 115, 122, 133, 162, 179, 212], "ζ = 1/4": [66, 75, 81, 81, 93, 111, 119, 122, 130, 166, 173, 198], "ζ = 1/3*": [74, 77, 82, 83, 103, 107, 118, 124, 126, 164, 185, 185], "ζ = 1/2": [58, 58, 76, 76, 96, 115, 119, 127, 132, 161, 166, 201]}, "(0, 0, ζ)": {"ζ = 0": [0, 0, 0, 76, 76, 112, 112, 132, 158, 158, 160, 238], "ζ = 3/8*": [15, 15, 21, 74, 74, 112, 112, 126, 158, 158, 163, 238], "ζ = 3/4*": [30, 30, 42, 70, 70, 112, 112, 114, 158, 158, 167, 238], "ζ = 9/8*": [42, 42, 62, 63, 63, 99, 113, 113, 158, 158, 171, 238], "ζ = 3/2": [51, 51, 56, 56, 76, 86, 113, 113, 159, 159, 172, 238]}}, "density_of_states": {"bin_width_cm-1": 20, "percent_of_modes": [0, 2, 7, 21, 10, 18, 16, 2, 12, 6, 4, 1]}, "mean_frequency_cm-1": 115, "mean_frequency_by_element_cm-1": {"Ba": 88, "Se": 112, "S": 172}, "debye_temperature_of_the_mean_frequency_K": 221, "widest_gap_cm-1": 0, "zero_point_energy_meV_per_atom": 21.4, "vibrational_free_energy_meV_per_atom": {"50 K": 20, "100 K": 14, "200 K": -12, "298 K": -51, "600 K": -212, "1000 K": -487}, "vibrational_entropy_J_per_K_mol_atoms": {"50 K": 6.4, "100 K": 17.5, "200 K": 32.6, "298 K": 42.1, "600 K": 59.3, "1000 K": 72.0}, "isochoric_heat_capacity_J_per_K_mol_atoms": {"50 K": 11.7, "100 K": 19.6, "200 K": 23.4, "298 K": 24.2, "600 K": 24.8, "1000 K": 24.9}, "isochoric_specific_heat_at_298_K_J_per_g_K": 0.251, "mean_on_site_force_constant_N_per_m": {"Ba": 70, "Se": 63, "S": 58}, "rms_displacement_along_one_axis_at_298_K_Å": {"Ba": 0.101, "Se": 0.105, "S": 0.107}, "rms_displacement_along_one_axis_at_0_K_Å": {"Ba": 0.04, "Se": 0.046, "S": 0.057}, "rms_displacement_by_axis_at_298_K_Å": {"Ba": {"c": 0.101, "perpendicular to c": 0.101}, "Se": {"c": 0.104, "perpendicular to c": 0.105}, "S": {"c": 0.107, "perpendicular to c": 0.107}}}, "ground_state": {"method": "r²SCAN+rVV10", "program": "dft", "energy_above_hull_meV_per_atom": 4, "magnetic_order": "none"}, "notes_on_the_results": {"notes": ["The zone's boundary is listed only where a wave doubles the cell. The softest mode there has 75% of its kinetic energy on Ba and 25% on Se, and moves the atoms mostly perpendicular to c.", "The spectrum has no gap wider than 6 cm⁻¹."]}, "run_times": {"this_property": ["r²SCAN+rVV10 single point, 7 runs (4 atoms, 256 k-points): 11 to 24 s each on 4 vCPUs (AMD EPYC), summing to 2.4 min.", "r²SCAN+rVV10 single point, 27 runs: from 10 s to 25 s (both of those: 8 atoms, 128 k-points) on 16 vCPUs, summing to 7.5 min.", "r²SCAN DFPT permittivity and Born charges with their ground state (4 atoms, 108 k-points, further k-points of its own for the field's response): 26 s on 4 vCPUs (AMD EPYC).", "phonopy, phonon spectrum and thermal properties from given force constants (4 atoms): 2 s on 4 vCPUs (Intel Xeon).", "phonopy, phonon density of states from given force constants (4 atoms): 1 s on 4 vCPUs (Intel Xeon).", "phonopy, phonon dispersion from given force constants (4 atoms): 1 s on 4 vCPUs (Intel Xeon).", "Together these used 2.2 vCPU-hours."]}}